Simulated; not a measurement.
{"formula": "AsSeI", "space_group": "P2_1/c", "property": "relaxed structure and ground state", "method": {"name": "r²SCAN", "program": "ABINIT 10.8.3", "in_general": "The crystal is relaxed with density functional theory in ABINIT, a plane-wave PAW code, using r²SCAN, a meta-GGA functional, with spin. DFT starts from a learned potential's guess (PET-MAD or PET-OMat) where that lies near the starting structure, and from the starting structure too where the guess goes far. A few collinear magnetic orders are tried wherever a moment survives, and the relaxation keeps the starting symmetry unless such an order lowers it. All this is at 0 K, for perfectly ordered crystals, without zero-point energy, spin–orbit coupling, a Hubbard U or long-range dispersion forces. ABINIT's PAW files are the JTH set, which was made with PBE.", "caveats": ["Spin–orbit coupling, which is left out, may narrow this gap. In our tests on 207 iodides, pooled over methods from PBE and r²SCAN to hybrids and G₀W₀, it took 0.2 eV off the gap in the median, and up to 0.5."]}, "values": {"volume_Å3_per_atom": 32.73, "density_g_per_cm3": 4.75, "formation_energy_eV_per_atom": -0.186, "band_gap_eV": 1.75, "least_direct_gap_eV": 1.82, "magnetic_order": "none"}, "structure": {"cell": {"a": 9.276, "b": 4.24, "c": 13.483, "beta": 132.2}, "sites": [["As", "4e", 0.2146, 0.1717, 0.3618], ["Se", "4e", 0.0865, 0.5732, 0.1898], ["I", "4e", 0.359, -0.0202, 0.0789]], "relaxed_in": "r²SCAN", "starting_structure": "a measured one from the Crystallography Open Database", "before_relaxation": {"space_group": "P2_1/c", "cell": {"a": 8.839, "b": 4.189, "c": 12.729, "beta": 129.99}, "sites": [["As", "4e", 0.2187, 0.1378, 0.3608], ["Se", "4e", 0.0844, 0.5389, 0.1814], ["I", "4e", 0.3577, 0.0106, 0.0819]]}}, "measured": ["Measured at an unlisted temperature: a = 8.839 Å, b = 4.189 Å, c = 12.729 Å and β = 129.99° (Doklady Akademii Nauk SSSR 251, 1396, 1980; COD 1530126). The relaxed volume is 8.8% larger. In the measured cell, the relaxed fractional coordinates put every atom within 0.18 Å of its measured place."], "notes_on_the_results": {"notes": ["Relaxed AsSeI: space group P2_1/c, 12 atoms in the primitive cell, 32.73 Å³ per atom, 4.75 g/cm³", "Neighbours: As has 2 Se at 2.42 and 2.45 Å (97° apart) and 1 I at 2.70 Å [AsSe₂I trigonal pyramid]. Se has 2 As at 2.42 and 2.45 Å (97° apart). I has 1 As at 2.70 Å.", "The strongest bonds, judged by their lengths, form chains, and the shortest contact between those is As–I at 3.71 Å.", "Formation energy: −0.186 eV per atom, from black As (space group Cmce, not its usual form), trigonal Se (space group P3_121) and solid I₂ (space group Cmce).", "Magnetism: no moments survive from a start with parallel spins.", "Band gap (r²SCAN): 1.75 eV, indirect, from Γ to the zone-boundary point k = (0.5, 0, 0). The least direct gap is 1.82 eV, at the zone-boundary point k = (0.5, 0, 0). Spin–orbit coupling, which is left out, may narrow this gap. In our tests on 207 iodides, pooled over methods from PBE and r²SCAN to hybrids and G₀W₀, it took 0.2 eV off the gap in the median, and up to 0.5. Here k is in the reciprocal axes of the conventional cell."]}, "run_times": {"this_calculation": ["ABINIT, r²SCAN single point (12 atoms, 12 k-points, spin-polarised, light settings): 6.3 min on 16 vCPUs (AMD EPYC).", "The learned potential PET-OMat, finite-difference Hessian to precondition DFT's relaxation, 2 runs (12 atoms): 12 to 13 s each on 4 vCPUs (AMD EPYC).", "ABINIT, r²SCAN relaxation, 2 runs (12 atoms): 13 min (60 k-points, 3 steps) and 18 min (12 k-points, 5 steps) on 16 vCPUs (AMD EPYC).", "ABINIT, r²SCAN single point with band energies (12 atoms, 24 k-points, bands at 118 k-points): 7.7 min on 16 vCPUs (AMD EPYC).", "Together these used 12 vCPU-hours."]}}